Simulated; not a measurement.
{"formula": "Cs3KBi2O5", "space_group": "Cm", "property": "effective masses", "method": {"name": "r²SCAN+rVV10 without spin–orbit coupling or phonons, as the bare bands' conductivity masses, averaged over each edge's carriers at 300 K", "program": "The DFT code and BoltzTraP2 26.3.1", "known_error": "We have no test on bands as narrow as its holes', whose masses depend strongly on the functional, and whose real carriers often hop as small polarons, while in our tests the electrons' masses of 12 semiconductors were 8% off HSE06's."}, "notes": ["A carrier's mass is the harmonic mean over directions.", "The distance to the next band is the least at one k-point, among the states within 0.1 eV of the edge.", "A density-of-states mass gives the effective density of states at 300 K, and can lie under the conductivity mass where a band isn't parabolic.", "Spin–orbit coupling on its heavy atoms can change the masses markedly.", "Coordinates of k are in the reciprocal axes of the conventional cell.", "The remaining notes are on the crystal's structure and ground state.", "Without spin–orbit coupling, a wide gap in r²SCAN+rVV10 of an oxide of Bi is typically within about 10% of the measured edge of absorption."], "structure": {"cell": {"a": 10.547, "b": 6.718, "c": 8.143, "beta": 96.35}, "sites": [["Cs", "2a", 0, 0, 0], ["Cs", "2a", 0.332, 0, 0.2838], ["Cs", "2a", 0.658, 0, 0.6483], ["K", "2a", 0.6673, 0, 0.1453], ["Bi", "2a", 0.0043, 0, 0.4529], ["Bi", "2a", 0.3017, 0, 0.8061], ["O", "2a", 0.1128, 0, 0.6856], ["O", "4b", 0.0878, 0.2307, 0.3466], ["O", "4b", 0.2713, 0.2285, 0.9582]], "relaxed_in": "r²SCAN+rVV10", "starting_structure": "a calculated one from the Open Quantum Materials Database"}, "values": {"electron_mass_mₑ": 2.0, "electron_masses_by_direction_mₑ": {"at 18° from the normal to the bc plane": 1.3, "along b": 2.2, "at 18° from c": 4.3}, "electron_density_of_states_mass_mₑ": 4.0, "effective_density_of_conduction_states_at_300_K_per_cm3": 2e+20, "conduction_bottom_at": "near k = (0.18, 0, −0.35)", "distance_to_the_next_conduction_band_eV": 0.15, "hole_mass_mₑ": 7.6, "hole_masses_by_direction_mₑ": {"at 11° from [10−1]": 5.7, "along b": 8.2, "at 25° from the normal to the ab plane": 10}, "hole_density_of_states_mass_mₑ": 6.0, "effective_density_of_valence_states_at_300_K_per_cm3": 3.7e+20, "valence_top_at": "Γ", "distance_to_the_next_valence_band_eV": 0.1}, "ground_state": {"method": "r²SCAN+rVV10", "program": "dft", "energy_above_hull_meV_per_atom": 50, "magnetic_order": "none"}, "notes_on_the_results": {"notes": ["The conduction band comes within 0.02 eV of its bottom at Γ too."]}, "run_times": {"this_property": ["r²SCAN+rVV10 single point with band energies, 5 runs (11 atoms, 36 k-points): from 9 s (bands at 57 k-points) to 31 s (bands at 320 k-points) on 16 vCPUs (Intel Xeon), summing to 1.8 min.", "r²SCAN+rVV10 single point with band energies (11 atoms, 36 k-points, bands at 1 k-point): 14 s on 4 vCPUs (Intel Xeon).", "BoltzTraP2, band interpolation and Boltzmann transport (11 atoms, 7 bands, 568 irreducible k-points): 6 s on 4 vCPUs (Intel Xeon).", "Together these used 29 vCPU-minutes."]}}